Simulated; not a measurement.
{"pair": "K–Y", "atomic_numbers": [19, 39], "series": ["Short-range repulsion between K and another atom", "Short-range repulsion between Y and another atom"], "about": "The energy of two neutral atoms as they're pushed together, over that of the separate atoms in the same method. It sets how an ion scatters and slows in plasma etching, sputtering and implantation. Each value is that of the lowest electronic state found with the nuclei at rest. A real collision can be too fast to stay in that state, and can eject electrons, and in a solid the neighbours change the last few eV.", "method": "All-electron calculations in PySCF, spin-unrestricted, with scalar relativity (spin-free X2C), Gaussian nuclei, density fitting and no spin–orbit coupling. The basis is Dyall's uncontracted all-electron triple-zeta one, to which we added even-tempered diffuse functions, and d and f functions in its gaps. It has no counterpoise correction. Of the functionals, r²SCAN is the main one, and only ωB97M-V has a term for dispersion.", "search": "At each distance r²SCAN searched the spins and the numbers of filled σ, π, δ and φ orbitals, in the like double-zeta basis, with real orbitals and the symmetry C2v. It moved one electron at a time, tried the neighbouring distances' configurations and orbitals, and tried opposite spins on the two atoms. The other methods ranked up to twelve of its configurations within 2 eV of its lowest, in that basis. Its own lowest few and each of theirs were then run in the triple-zeta basis, where each method gives its lowest. They all start from r²SCAN's orbitals, so they can miss a state that it puts higher or lacks, as where Hartree–Fock would part the two spins further, or slide into another of the same symmetry. No solution's stability was tested, so one may be a saddle point, and too high. For each free atom, up to eight within 2 eV were run in every method. A d-block atom was also run from every high-spin filling of its s and d orbitals, and of their hybrids. Under about 100 eV, Hartree–Fock then made a like search of its own for the pair, and gives the lower of its two results. MP2 and CCSD(T) weren't run on that search's states.", "correlated_methods": "CCSD(T) is unrestricted MP2 in the triple-zeta basis, plus the difference between CCSD(T) and MP2 in the double-zeta one, without its highest empty orbitals. For the pair it's the lowest over the configurations that are lowest in r²SCAN, ωB97M-V or MP2. A run with an amplitude over 0.6 has broken down, and isn't counted, for the pair or for an atom. CCSD(T) also needs the same Hartree–Fock determinant in both bases. So under 100 eV it isn't given where a jump in the difference between their MP2 correlation energies suggests otherwise, as at about 0.2% of points. MP2 and CCSD(T) correlate the outer 30 of the 58 electrons, and are given only at distances where a gap still lies between those and the rest. In MP2 tests of four heavy pairs that freeze shallow shells, that raised the repulsion by up to 4% at 20 to 110 eV, and by up to 16% at a few eV.", "formulas": "ZBL, Kr–C and Molière aren't calculations of this pair. They're the general screened Coulomb formulas that simulators of sputtering and implantation use, with the last two on Firsov's screening length, as in SDTrimSP's manual (Mutzke et al., report IPP 2019-02).", "numerical_checks": "A sample of 89 pairs was searched again, about twice as widely. Atoms with open d shells are the hardest to search, and there is one such atom in 39 of those pairs, and two in 14. Of the sample's 1845 distances, the second search was over 0.05 eV lower at 5 (at worst by 0.08 eV, for Mg–La at 2.2 Å, or 4% of its energy of 2.11 eV), and the first at 4 (at worst by 0.12 eV, for Br–Zr at 2 Å, or 7.1% of its energy of -1.67 eV). At 24 test geometries of 12 pairs, a much finer grid, exact integrals on the same density, and dropping fewer nearly dependent functions each moved r²SCAN's repulsion by at most 0.004 eV, and at most 0.7%.", "lab_check": "This sort of pair hasn't been checked against measurements, which we have only for pairs of noble gases. Pairs of noble gases missed our check against 26 curves of 14 pairs, which were fitted to the scattering of fast beams between 1954 and 1974, and mostly come from one review (Leonas, Sov. Phys. Usp. 15, 266 (1973)). At the middles of those curves, from 0.4 to 78 eV, r²SCAN's closest approach is off by a mean 5.4% (the mark was 5%, the signed mean is +3.7% and the worst 13%), CCSD(T)'s by 5.4% and the ZBL formula's by 9.7%. In its changes between pairs, of a mean 0.61 Å, r²SCAN is off by 21% (the mark was a third), with the right sign in 219 of the 222 over 0.1 Å.", "free_atoms_in_r²SCAN": {"K": {"spin": 1, "highest_filled_level_eV": -2.59}, "Y": {"spin": 1, "highest_filled_level_eV": -3.2}}, "energies_eV": [{"distance_Å": 0.25, "r²SCAN": 8046.0, "LDA": 8027.7, "PBE0": 8042.5, "ωB97M-V": 8047.4, "Hartree–Fock": 8056.2, "ZBL": 8033.0, "Kr–C": 8007.8, "Molière": 7965.6}, {"distance_Å": 0.3, "r²SCAN": 5285.2, "LDA": 5269.4, "PBE0": 5282.5, "ωB97M-V": 5286.9, "Hartree–Fock": 5295.0, "ZBL": 5233.0, "Kr–C": 5262.6, "Molière": 5404.8}, {"distance_Å": 0.35, "r²SCAN": 3686.3, "LDA": 3671.5, "PBE0": 3684.1, "ωB97M-V": 3688.1, "Hartree–Fock": 3697.7, "ZBL": 3556.4, "Kr–C": 3600.3, "Molière": 3838.7}, {"distance_Å": 0.4, "r²SCAN": 2598.6, "LDA": 2586.8, "PBE0": 2596.9, "ωB97M-V": 2599.8, "Hartree–Fock": 2608.2, "MP2": 2603.5, "CCSD(T)": 2604.4, "ZBL": 2498.3, "Kr–C": 2539.6, "Molière": 2816.3}, {"distance_Å": 0.45, "r²SCAN": 1843.3, "LDA": 1833.8, "PBE0": 1842.1, "ωB97M-V": 1844.5, "Hartree–Fock": 1850.8, "MP2": 1846.5, "CCSD(T)": 1847.4, "ZBL": 1802.5, "Kr–C": 1835.7, "Molière": 2115.4}, {"distance_Å": 0.5, "r²SCAN": 1348.5, "LDA": 1340.5, "PBE0": 1347.8, "ωB97M-V": 1349.9, "Hartree–Fock": 1355.5, "MP2": 1350.8, "CCSD(T)": 1351.8, "ZBL": 1329.2, "Kr–C": 1354.0, "Molière": 1617.0}, {"distance_Å": 0.6, "r²SCAN": 786.3, "LDA": 780.3, "PBE0": 786.3, "ωB97M-V": 788.1, "Hartree–Fock": 793.0, "MP2": 788.1, "CCSD(T)": 789.1, "ZBL": 761.1, "Kr–C": 773.6, "Molière": 980.3}, {"distance_Å": 0.7, "r²SCAN": 493.6, "LDA": 488.5, "PBE0": 493.7, "ωB97M-V": 495.4, "Hartree–Fock": 501.6, "MP2": 495.4, "CCSD(T)": 496.9, "ZBL": 459.1, "Kr–C": 465.2, "Molière": 614.6}, {"distance_Å": 0.8, "r²SCAN": 319.7, "LDA": 315.1, "PBE0": 319.7, "ωB97M-V": 321.1, "Hartree–Fock": 327.4, "MP2": 321.2, "CCSD(T)": 322.6, "ZBL": 287.8, "Kr–C": 290.8, "Molière": 394.2}, {"distance_Å": 0.9, "r²SCAN": 209.1, "LDA": 204.9, "PBE0": 209.1, "ωB97M-V": 210.4, "Hartree–Fock": 215.9, "MP2": 210.1, "CCSD(T)": 211.6, "ZBL": 185.9, "Kr–C": 187.3, "Molière": 257.1}, {"distance_Å": 1.0, "r²SCAN": 138.6, "LDA": 135.0, "PBE0": 138.7, "ωB97M-V": 140.0, "Hartree–Fock": 145.1, "MP2": 139.1, "CCSD(T)": 140.8, "ZBL": 123.1, "Kr–C": 123.4, "Molière": 169.8}, {"distance_Å": 1.1, "r²SCAN": 94.66, "LDA": 91.77, "PBE0": 94.78, "ωB97M-V": 95.93, "Hartree–Fock": 100.4, "MP2": 95.91, "CCSD(T)": 96.83, "ZBL": 83.15, "Kr–C": 82.73, "Molière": 113.3}, {"distance_Å": 1.2, "r²SCAN": 65.49, "LDA": 62.95, "PBE0": 65.7, "ωB97M-V": 66.58, "Hartree–Fock": 71.36, "MP2": 66.54, "CCSD(T)": 67.41, "ZBL": 57.21, "Kr–C": 56.23, "Molière": 76.27}, {"distance_Å": 1.3, "r²SCAN": 45.85, "LDA": 43.67, "PBE0": 46.07, "ωB97M-V": 46.84, "Hartree–Fock": 51.11, "MP2": 46.84, "CCSD(T)": 47.61, "ZBL": 40.01, "Kr–C": 38.64, "Molière": 51.68}, {"distance_Å": 1.4, "r²SCAN": 32.49, "LDA": 30.52, "PBE0": 32.59, "ωB97M-V": 33.33, "Hartree–Fock": 37.07, "MP2": 33.51, "CCSD(T)": 34.05, "ZBL": 28.4, "Kr–C": 26.78, "Molière": 35.23}, {"distance_Å": 1.5, "r²SCAN": 23.1, "LDA": 21.37, "PBE0": 23.21, "ωB97M-V": 23.87, "Hartree–Fock": 27.21, "MP2": 24.03, "CCSD(T)": 24.5, "ZBL": 20.43, "Kr–C": 18.69, "Molière": 24.14}, {"distance_Å": 1.6, "r²SCAN": 16.48, "LDA": 14.9, "PBE0": 16.57, "ωB97M-V": 17.18, "Hartree–Fock": 20.14, "MP2": 17.27, "CCSD(T)": 17.75, "ZBL": 14.89, "Kr–C": 13.12, "Molière": 16.61}, {"distance_Å": 1.8, "r²SCAN": 8.383, "LDA": 7.114, "PBE0": 8.399, "ωB97M-V": 8.863, "Hartree–Fock": 11.18, "MP2": 9.069, "CCSD(T)": 9.355, "ZBL": 8.181, "Kr–C": 6.553, "Molière": 7.96}, {"distance_Å": 2.0, "r²SCAN": 4.219, "LDA": 3.309, "PBE0": 4.287, "ωB97M-V": 4.594, "Hartree–Fock": 6.351, "MP2": 4.98, "CCSD(T)": 4.969, "ZBL": 4.674, "Kr–C": 3.32, "Molière": 3.861}, {"distance_Å": 2.2, "r²SCAN": 2.112, "LDA": 1.473, "PBE0": 2.231, "ωB97M-V": 2.448, "Hartree–Fock": 3.693, "MP2": 2.982, "CCSD(T)": 2.742, "ZBL": 2.756, "Kr–C": 1.701, "Molière": 1.892}, {"distance_Å": 2.4, "r²SCAN": 1.016, "LDA": 0.57, "PBE0": 1.166, "ωB97M-V": 1.359, "Hartree–Fock": 2.225, "MP2": 1.862, "CCSD(T)": 1.564, "ZBL": 1.667, "Kr–C": 0.879, "Molière": 0.935}, {"distance_Å": 2.6, "r²SCAN": 0.399, "LDA": 0.081, "PBE0": 0.562, "ωB97M-V": 0.77, "Hartree–Fock": 1.361, "MP2": 1.219, "CCSD(T)": 0.897, "ZBL": 1.029, "Kr–C": 0.457, "Molière": 0.465}, {"distance_Å": 2.8, "r²SCAN": 0.033, "LDA": -0.203, "PBE0": 0.198, "ωB97M-V": 0.432, "Hartree–Fock": 0.819, "MP2": 0.831, "CCSD(T)": 0.495, "ZBL": 0.645, "Kr–C": 0.24, "Molière": 0.233}, {"distance_Å": 3.0, "r²SCAN": -0.174, "LDA": -0.354, "PBE0": -0.012, "ωB97M-V": 0.245, "Hartree–Fock": 0.48, "MP2": 0.611, "CCSD(T)": 0.263, "ZBL": 0.409, "Kr–C": 0.126, "Molière": 0.117}], "closest_approach": {"about": "The turning point of a head-on collision with that energy in the centre-of-mass frame, by interpolating each method's energies.", "values": [{"energy_eV": 1, "distance_Å": {"r²SCAN": 2.404, "LDA": 2.288, "PBE0": 2.445, "ωB97M-V": 2.508, "Hartree–Fock": 2.722, "MP2": 2.699, "CCSD(T)": 2.561, "ZBL": 2.612, "Kr–C": 2.361, "Molière": 2.381}, "formulas'_errors_in_%_of_r²SCAN's_distance": {"ZBL": 8.7, "Kr–C": -1.8, "Molière": -1.0}, "of_the_methods_but_Hartree–Fock": {"spread_in_%_of_r²SCAN's_distance": 17.1, "against_ZBL": "they disagree on the sign"}}, {"energy_eV": 3, "distance_Å": {"r²SCAN": 2.099, "LDA": 2.025, "PBE0": 2.109, "ωB97M-V": 2.134, "Hartree–Fock": 2.281, "MP2": 2.197, "CCSD(T)": 2.169, "ZBL": 2.167, "Kr–C": 2.03, "Molière": 2.07}, "formulas'_errors_in_%_of_r²SCAN's_distance": {"ZBL": 3.2, "Kr–C": -3.3, "Molière": -1.4}, "of_the_methods_but_Hartree–Fock": {"spread_in_%_of_r²SCAN's_distance": 8.2, "against_ZBL": "they disagree on the sign"}}, {"energy_eV": 10, "distance_Å": {"r²SCAN": 1.748, "LDA": 1.708, "PBE0": 1.748, "ωB97M-V": 1.763, "Hartree–Fock": 1.839, "MP2": 1.769, "CCSD(T)": 1.779, "ZBL": 1.731, "Kr–C": 1.678, "Molière": 1.738}, "formulas'_errors_in_%_of_r²SCAN's_distance": {"ZBL": -0.9, "Kr–C": -4.0, "Molière": -0.6}, "of_the_methods_but_Hartree–Fock": {"spread_in_%_of_r²SCAN's_distance": 4.0, "against_ZBL": "they disagree on the sign"}}, {"energy_eV": 30, "distance_Å": {"r²SCAN": 1.423, "LDA": 1.405, "PBE0": 1.424, "ωB97M-V": 1.431, "Hartree–Fock": 1.468, "MP2": 1.433, "CCSD(T)": 1.438, "ZBL": 1.384, "Kr–C": 1.369, "Molière": 1.442}, "formulas'_errors_in_%_of_r²SCAN's_distance": {"ZBL": -2.8, "Kr–C": -3.8, "Molière": 1.3}, "of_the_methods_but_Hartree–Fock": {"spread_in_%_of_r²SCAN's_distance": 2.3, "against_ZBL": "all stop the atoms farther apart"}}, {"energy_eV": 100, "distance_Å": {"r²SCAN": 1.085, "LDA": 1.077, "PBE0": 1.086, "ωB97M-V": 1.089, "Hartree–Fock": 1.101, "MP2": 1.089, "CCSD(T)": 1.091, "ZBL": 1.052, "Kr–C": 1.052, "Molière": 1.131}, "formulas'_errors_in_%_of_r²SCAN's_distance": {"ZBL": -3.0, "Kr–C": -3.1, "Molière": 4.2}, "of_the_methods_but_Hartree–Fock": {"spread_in_%_of_r²SCAN's_distance": 1.3, "against_ZBL": "all stop the atoms farther apart"}}, {"energy_eV": 300, "distance_Å": {"r²SCAN": 0.815, "LDA": 0.811, "PBE0": 0.815, "ωB97M-V": 0.816, "Hartree–Fock": 0.821, "MP2": 0.816, "CCSD(T)": 0.817, "ZBL": 0.791, "Kr–C": 0.793, "Molière": 0.864}, "formulas'_errors_in_%_of_r²SCAN's_distance": {"ZBL": -2.9, "Kr–C": -2.7, "Molière": 6.0}, "of_the_methods_but_Hartree–Fock": {"spread_in_%_of_r²SCAN's_distance": 0.7, "against_ZBL": "all stop the atoms farther apart"}}, {"energy_eV": 1000, "distance_Å": {"r²SCAN": 0.553, "LDA": 0.552, "PBE0": 0.553, "ωB97M-V": 0.554, "Hartree–Fock": 0.555, "MP2": 0.554, "CCSD(T)": 0.554, "ZBL": 0.55, "Kr–C": 0.553, "Molière": 0.596}, "formulas'_errors_in_%_of_r²SCAN's_distance": {"ZBL": -0.7, "Kr–C": -0.1, "Molière": 7.7}, "of_the_methods_but_Hartree–Fock": {"spread_in_%_of_r²SCAN's_distance": 0.3, "against_ZBL": "all stop the atoms farther apart"}}, {"energy_eV": 3000, "distance_Å": {"r²SCAN": 0.3793, "LDA": 0.3787, "PBE0": 0.3792, "ωB97M-V": 0.3794, "Hartree–Fock": 0.3798, "ZBL": 0.3736, "Kr–C": 0.3756, "Molière": 0.3894}, "formulas'_errors_in_%_of_r²SCAN's_distance": {"ZBL": -1.5, "Kr–C": -1.0, "Molière": 2.7}, "of_the_methods_but_Hartree–Fock": {"spread_in_%_of_r²SCAN's_distance": 0.2, "against_ZBL": "all stop the atoms farther apart"}}]}, "momentum_transfer_cross_section": {"about": "The classical scattering integral of 1 − cos θ over the impact area, at that energy in the centre-of-mass frame, by our own quadrature. A calculated curve counts only where it's positive, so the pair's attraction is left out. The nuclear stopping is the energy that the moving atom loses to one at rest, integrated over the impact area, and so is that area times half its loss in a head-on collision. It's for the elements' mean masses, and leaves out electronic stopping.", "values": [{"energy_eV": 100, "area_Å²": {"r²SCAN": 4.4, "LDA": 4.33, "PBE0": 4.41, "ωB97M-V": 4.43, "Hartree–Fock": 4.58, "CCSD(T)": 4.46, "ZBL": 4.12, "Kr–C": 4.1, "Molière": 4.68}, "formulas'_errors_in_%_of_r²SCAN's_area": {"ZBL": -6.5, "Kr–C": -6.8, "Molière": 6.3}, "nuclear_stopping": {"K on Y": {"energy_in_the_laboratory_eV": 144, "eV_Å²": {"r²SCAN": 269.0, "ZBL": 251.0}}, "Y on K": {"energy_in_the_laboratory_eV": 327, "eV_Å²": {"r²SCAN": 612.0, "ZBL": 572.0}}}}, {"energy_eV": 300, "area_Å²": {"r²SCAN": 2.56, "LDA": 2.53, "PBE0": 2.56, "ωB97M-V": 2.56, "Hartree–Fock": 2.6, "CCSD(T)": 2.57, "ZBL": 2.4, "Kr–C": 2.41, "Molière": 2.84}, "formulas'_errors_in_%_of_r²SCAN's_area": {"ZBL": -6.2, "Kr–C": -5.6, "Molière": 11.1}, "nuclear_stopping": {"K on Y": {"energy_in_the_laboratory_eV": 432, "eV_Å²": {"r²SCAN": 468.0, "ZBL": 439.0}}, "Y on K": {"energy_in_the_laboratory_eV": 982, "eV_Å²": {"r²SCAN": 1070.0, "ZBL": 999.0}}}}, {"energy_eV": 1000, "area_Å²": {"r²SCAN": 1.25, "LDA": 1.25, "PBE0": 1.25, "ωB97M-V": 1.26, "Hartree–Fock": 1.26, "CCSD(T)": 1.26, "ZBL": 1.21, "Kr–C": 1.22, "Molière": 1.44}, "formulas'_errors_in_%_of_r²SCAN's_area": {"ZBL": -3.4, "Kr–C": -2.4, "Molière": 15.3}, "nuclear_stopping": {"K on Y": {"energy_in_the_laboratory_eV": 1440, "eV_Å²": {"r²SCAN": 766.0, "ZBL": 740.0}}, "Y on K": {"energy_in_the_laboratory_eV": 3274, "eV_Å²": {"r²SCAN": 1740.0, "ZBL": 1680.0}}}}, {"energy_eV": 3000, "area_Å²": {"r²SCAN": 0.599, "LDA": 0.597, "PBE0": 0.599, "ωB97M-V": 0.599, "Hartree–Fock": 0.6, "ZBL": 0.587, "Kr–C": 0.595, "Molière": 0.668}, "formulas'_errors_in_%_of_r²SCAN's_area": {"ZBL": -1.9, "Kr–C": -0.7, "Molière": 11.6}, "nuclear_stopping": {"K on Y": {"energy_in_the_laboratory_eV": 4319, "eV_Å²": {"r²SCAN": 1100.0, "ZBL": 1080.0}}, "Y on K": {"energy_in_the_laboratory_eV": 9822, "eV_Å²": {"r²SCAN": 2500.0, "ZBL": 2450.0}}}}]}, "electronic_states": {"about": "In r²SCAN. The screening is the energy as a share of the bare nuclei's repulsion. The spin is the excess of electrons with one spin over those with the other, or 2S. Where S² is well over S(S + 1), the determinant mixes several spin states, and its spin needn't be the true ground state's. Other methods' spins are given where their lowest configuration's differs. A dipole is positive if the second atom's end is. The next configuration's energy is over the lowest's, and is given only where one that was run lies within 1 eV. It has to differ in its numbers of σ, π, δ or φ electrons, or of doubly filled orbitals.", "values": [{"distance_Å": 0.25, "screening": 0.189, "electrons": "24 σ, 26 π, 8 δ", "spin": 2, "S²": 2.03, "highest_filled_level_eV": -4.22, "dipole_D": 3.43, "next_configuration_eV": 0.02, "starts_tried": 19}, {"distance_Å": 0.3, "screening": 0.149, "electrons": "24 σ, 26 π, 8 δ", "spin": 2, "S²": 2.19, "highest_filled_level_eV": -3.89, "dipole_D": 2.67, "next_configuration_eV": 0.51, "starts_tried": 17}, {"distance_Å": 0.35, "screening": 0.121, "electrons": "25 σ, 25 π, 8 δ", "spin": 2, "S²": 2.03, "highest_filled_level_eV": -3.85, "dipole_D": 0.0, "next_configuration_eV": 0.01, "starts_tried": 19}, {"distance_Å": 0.4, "screening": 0.0974, "electrons": "26 σ, 24 π, 8 δ", "spin": 0, "S²": 0.0, "highest_filled_level_eV": -3.54, "dipole_D": 0.3, "next_configuration_eV": 0.84, "starts_tried": 9}, {"distance_Å": 0.45, "screening": 0.0777, "electrons": "26 σ, 24 π, 8 δ", "spin": 0, "S²": 0.0, "highest_filled_level_eV": -3.43, "dipole_D": 0.18, "next_configuration_eV": 0.84, "starts_tried": 9}, {"distance_Å": 0.5, "screening": 0.0632, "electrons": "26 σ, 24 π, 8 δ", "spin": 0, "S²": 0.0, "highest_filled_level_eV": -3.44, "dipole_D": 0.18, "spin_in_other_methods": {"Hartree–Fock": 2}, "next_configuration_eV": 0.73, "starts_tried": 9}, {"distance_Å": 0.6, "screening": 0.0442, "electrons": "25 σ, 25 π, 8 δ", "spin": 2, "S²": 2.0, "highest_filled_level_eV": -3.2, "dipole_D": 0.52, "spin_in_other_methods": {"LDA": 0, "MP2": 0, "CCSD(T)": 0}, "next_configuration_eV": 0.27, "starts_tried": 12}, {"distance_Å": 0.7, "screening": 0.0324, "electrons": "24 σ, 26 π, 8 δ", "spin": 2, "S²": 2.0, "highest_filled_level_eV": -3.42, "dipole_D": 1.54, "next_configuration_eV": 0.57, "starts_tried": 12}, {"distance_Å": 0.8, "screening": 0.024, "electrons": "24 σ, 26 π, 8 δ", "spin": 2, "S²": 2.01, "highest_filled_level_eV": -3.65, "dipole_D": 1.53, "next_configuration_eV": 0.87, "starts_tried": 17}, {"distance_Å": 0.9, "screening": 0.0176, "electrons": "25 σ, 25 π, 8 δ", "spin": 2, "S²": 2.01, "highest_filled_level_eV": -3.83, "dipole_D": 1.03, "spin_in_other_methods": {"Hartree–Fock": 4, "MP2": 0}, "next_configuration_eV": 0.15, "starts_tried": 22}, {"distance_Å": 1.0, "screening": 0.013, "electrons": "26 σ, 25 π, 7 δ", "spin": 2, "S²": 2.0, "highest_filled_level_eV": -3.71, "dipole_D": 0.89, "spin_in_other_methods": {"LDA": 0, "PBE0": 4, "Hartree–Fock": 4, "MP2": 0, "CCSD(T)": 0}, "next_configuration_eV": 0.01, "starts_tried": 26}, {"distance_Å": 1.1, "screening": 0.00976, "electrons": "27 σ, 25 π, 6 δ", "spin": 4, "S²": 6.01, "highest_filled_level_eV": -3.66, "dipole_D": -0.06, "spin_in_other_methods": {"Hartree–Fock": 6}, "next_configuration_eV": 0.18, "starts_tried": 26}, {"distance_Å": 1.2, "screening": 0.00736, "electrons": "28 σ, 24 π, 6 δ", "spin": 0, "S²": 1.0, "highest_filled_level_eV": -3.33, "dipole_D": -0.23, "spin_in_other_methods": {"LDA": 2, "PBE0": 2, "ωB97M-V": 2, "Hartree–Fock": 4, "MP2": 2, "CCSD(T)": 2}, "next_configuration_eV": 0.44, "starts_tried": 22}, {"distance_Å": 1.3, "screening": 0.00559, "electrons": "28 σ, 24 π, 6 δ", "spin": 0, "S²": 1.01, "highest_filled_level_eV": -2.7, "dipole_D": 0.2, "spin_in_other_methods": {"LDA": 2, "PBE0": 2, "ωB97M-V": 2, "Hartree–Fock": 2, "MP2": 2, "CCSD(T)": 2}, "next_configuration_eV": 0.16, "starts_tried": 19}, {"distance_Å": 1.4, "screening": 0.00426, "electrons": "28 σ, 25 π, 5 δ", "spin": 2, "S²": 2.11, "highest_filled_level_eV": -2.78, "dipole_D": -0.19, "next_configuration_eV": 0.05, "starts_tried": 18}, {"distance_Å": 1.5, "screening": 0.00325, "electrons": "28 σ, 25 π, 5 δ", "spin": 2, "S²": 2.01, "highest_filled_level_eV": -2.66, "dipole_D": -0.55, "next_configuration_eV": 0.24, "starts_tried": 20}, {"distance_Å": 1.6, "screening": 0.00247, "electrons": "28 σ, 25 π, 5 δ", "spin": 2, "S²": 2.01, "highest_filled_level_eV": -2.59, "dipole_D": -1.04, "next_configuration_eV": 0.11, "starts_tried": 19}, {"distance_Å": 1.8, "screening": 0.00141, "electrons": "28 σ, 26 π, 4 δ", "spin": 2, "S²": 2.04, "highest_filled_level_eV": -2.5, "dipole_D": -2.56, "next_configuration_eV": 0.11, "starts_tried": 18}, {"distance_Å": 2.0, "screening": 0.000791, "electrons": "28 σ, 26 π, 4 δ", "spin": 2, "S²": 2.03, "highest_filled_level_eV": -2.6, "dipole_D": -2.93, "next_configuration_eV": 0.35, "starts_tried": 18}, {"distance_Å": 2.2, "screening": 0.000435, "electrons": "28 σ, 26 π, 4 δ", "spin": 2, "S²": 2.04, "highest_filled_level_eV": -2.78, "dipole_D": -3.57, "next_configuration_eV": 0.51, "starts_tried": 15}, {"distance_Å": 2.4, "screening": 0.000229, "electrons": "28 σ, 26 π, 4 δ", "spin": 2, "S²": 2.07, "highest_filled_level_eV": -2.84, "dipole_D": -4.24, "next_configuration_eV": 0.57, "starts_tried": 15}, {"distance_Å": 2.6, "screening": 9.73e-05, "electrons": "28 σ, 26 π, 4 δ", "spin": 2, "S²": 2.11, "highest_filled_level_eV": -2.77, "dipole_D": -4.72, "next_configuration_eV": 0.53, "starts_tried": 18}, {"distance_Å": 2.8, "screening": 8.69e-06, "electrons": "28 σ, 26 π, 4 δ", "spin": 2, "S²": 2.15, "highest_filled_level_eV": -2.64, "dipole_D": -5.06, "next_configuration_eV": 0.45, "starts_tried": 17}, {"distance_Å": 3.0, "screening": -4.9e-05, "electrons": "28 σ, 26 π, 4 δ", "spin": 2, "S²": 2.18, "highest_filled_level_eV": -2.5, "dipole_D": -5.38, "next_configuration_eV": 0.34, "starts_tried": 16}]}, "convergence_with_the_basis": [{"distance_Å": 0.4, "r²SCAN_eV": {"double_zeta": 2614.4, "triple_zeta": 2598.6, "quadruple_zeta": 2596.5}, "triple_over_quadruple_in_%": 0.1}, {"distance_Å": 0.8, "r²SCAN_eV": {"double_zeta": 323.8, "triple_zeta": 319.7, "quadruple_zeta": 319.1}, "triple_over_quadruple_in_%": 0.2}, {"distance_Å": 1.4, "r²SCAN_eV": {"double_zeta": 33.01, "triple_zeta": 32.49, "quadruple_zeta": 32.34}, "triple_over_quadruple_in_%": 0.5}, {"distance_Å": 2.2, "r²SCAN_eV": {"double_zeta": 2.146, "triple_zeta": 2.112, "quadruple_zeta": 2.1}, "triple_over_quadruple_in_%": 0.6}], "against_VASP": {"about": "How close VASP's PAW files can come. These are other runs than those above: r²SCAN without spin and with Fermi smearing of 0.3 eV, for the pair and its atoms, so that both codes treat spin and occupations alike. The values are free energies. VASP had its PBE-made files, a cubic box of 11 Å and the stated cutoff. Its error is against PySCF with all electrons, and includes those of its frozen cores, its overlapping spheres, its cutoff and its box, and that of PySCF's basis. The box's reached 3.5% in tests with Cs, at 3 eV. VASP's error is given as a percentage only where the all-electron repulsion is over 3 eV. A null is a run that didn't converge or finish, as VASP's may not where its spheres overlap far.", "values": [{"distance_Å": 0.9, "all_electrons_eV": 209.1, "VASP_eV": {"K_pv and Y_sv at 400 eV": 228.0, "K_sv and Y_sv at 400 eV": 163.5, "K_sv_GW and Y_sv_GW at 900 eV": 213.9}, "error_in_%": {"K_pv and Y_sv at 400 eV": 9.1, "K_sv and Y_sv at 400 eV": -21.8, "K_sv_GW and Y_sv_GW at 900 eV": 2.3}}, {"distance_Å": 1.0, "all_electrons_eV": 138.5, "VASP_eV": {"K_pv and Y_sv at 400 eV": 160.1, "K_sv and Y_sv at 400 eV": 88.39, "K_sv_GW and Y_sv_GW at 900 eV": 145.3}, "error_in_%": {"K_pv and Y_sv at 400 eV": 15.6, "K_sv and Y_sv at 400 eV": -36.2, "K_sv_GW and Y_sv_GW at 900 eV": 4.9}}, {"distance_Å": 1.1, "all_electrons_eV": 95.07, "VASP_eV": {"K_pv and Y_sv at 400 eV": 115.9, "K_sv and Y_sv at 400 eV": 50.55, "K_sv_GW and Y_sv_GW at 900 eV": 99.69}, "error_in_%": {"K_pv and Y_sv at 400 eV": 21.9, "K_sv and Y_sv at 400 eV": -46.8, "K_sv_GW and Y_sv_GW at 900 eV": 4.9}}, {"distance_Å": 1.2, "all_electrons_eV": 65.68, "VASP_eV": {"K_pv and Y_sv at 400 eV": 85.85, "K_sv and Y_sv at 400 eV": 44.19, "K_sv_GW and Y_sv_GW at 900 eV": 68.23}, "error_in_%": {"K_pv and Y_sv at 400 eV": 30.7, "K_sv and Y_sv at 400 eV": -32.7, "K_sv_GW and Y_sv_GW at 900 eV": 3.9}}, {"distance_Å": 1.3, "all_electrons_eV": 45.85, "VASP_eV": {"K_pv and Y_sv at 400 eV": 64.25, "K_sv and Y_sv at 400 eV": 47.96, "K_sv_GW and Y_sv_GW at 900 eV": 47.07}, "error_in_%": {"K_pv and Y_sv at 400 eV": 40.1, "K_sv and Y_sv at 400 eV": 4.6, "K_sv_GW and Y_sv_GW at 900 eV": 2.7}}, {"distance_Å": 1.4, "all_electrons_eV": 32.37, "VASP_eV": {"K_pv and Y_sv at 400 eV": 47.64, "K_sv and Y_sv at 400 eV": 39.1, "K_sv_GW and Y_sv_GW at 900 eV": 32.83}, "error_in_%": {"K_pv and Y_sv at 400 eV": 47.2, "K_sv and Y_sv at 400 eV": 20.8, "K_sv_GW and Y_sv_GW at 900 eV": 1.4}}, {"distance_Å": 1.5, "all_electrons_eV": 23.0, "VASP_eV": {"K_pv and Y_sv at 400 eV": 34.52, "K_sv and Y_sv at 400 eV": 27.83, "K_sv_GW and Y_sv_GW at 900 eV": 23.1}, "error_in_%": {"K_pv and Y_sv at 400 eV": 50.1, "K_sv and Y_sv at 400 eV": 21.0, "K_sv_GW and Y_sv_GW at 900 eV": 0.4}}, {"distance_Å": 1.6, "all_electrons_eV": 16.41, "VASP_eV": {"K_pv and Y_sv at 400 eV": 24.43, "K_sv and Y_sv at 400 eV": 19.13, "K_sv_GW and Y_sv_GW at 900 eV": 16.36}, "error_in_%": {"K_pv and Y_sv at 400 eV": 48.9, "K_sv and Y_sv at 400 eV": 16.6, "K_sv_GW and Y_sv_GW at 900 eV": -0.3}}, {"distance_Å": 1.8, "all_electrons_eV": 8.441, "VASP_eV": {"K_pv and Y_sv at 400 eV": 11.77, "K_sv and Y_sv at 400 eV": 9.086, "K_sv_GW and Y_sv_GW at 900 eV": 8.39}, "error_in_%": {"K_pv and Y_sv at 400 eV": 39.4, "K_sv and Y_sv at 400 eV": 7.6, "K_sv_GW and Y_sv_GW at 900 eV": -0.6}}, {"distance_Å": 2.0, "all_electrons_eV": 4.452, "VASP_eV": {"K_pv and Y_sv at 400 eV": 5.72, "K_sv and Y_sv at 400 eV": 4.645, "K_sv_GW and Y_sv_GW at 900 eV": 4.443}, "error_in_%": {"K_pv and Y_sv at 400 eV": 28.5, "K_sv and Y_sv at 400 eV": 4.3, "K_sv_GW and Y_sv_GW at 900 eV": -0.2}}, {"distance_Å": 2.2, "all_electrons_eV": 2.443, "VASP_eV": {"K_pv and Y_sv at 400 eV": 2.947, "K_sv and Y_sv at 400 eV": 2.538, "K_sv_GW and Y_sv_GW at 900 eV": 2.457}}]}, "run_times": ["a free atom's levels in PySCF, in r²SCAN and then Hartree–Fock, to choose its frozen core, 2 runs (1 atoms): 3 to 4 s each on 16 vCPUs (AMD EPYC).", "all-electron runs of a free atom in PySCF: a search of its configurations in r²SCAN, and then LDA, PBE0, ωB97M-V, Hartree–Fock, MP2 and CCSD(T), 2 runs (1 atoms): 12 to 235 s each on 16 vCPUs (AMD EPYC).", "all-electron runs of the pair at each distance in PySCF: a search of its configurations in r²SCAN, and then LDA, PBE0, ωB97M-V, Hartree–Fock, MP2 and CCSD(T) (2 atoms): 4,913 s on 32 vCPUs (AMD EPYC).", "a search of the pair's configurations, in all-electron Hartree–Fock in PySCF (2 atoms): 2,544 s on 16 vCPUs (AMD EPYC).", "all-electron runs of a free atom in PySCF, from each high-spin filling of its s and d orbitals: r²SCAN, LDA, PBE0, ωB97M-V, Hartree–Fock, MP2 and CCSD(T) (1 atoms): 171 s on 16 vCPUs (AMD EPYC).", "all-electron r²SCAN single points without spin in PySCF, of the pair and its atoms (2 atoms): 83 s on 16 vCPUs (AMD EPYC)."]}